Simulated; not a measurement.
{"material": "amorphous Hf₄₈Y₂₀Al₁₇La₁₅ oxide", "nominal_atomic_percent": {"Al": 6.2, "Hf": 17.52, "La": 5.47, "O": 63.5, "Y": 7.3}, "how_its_cells_were_made": "The learned potential PET-MAD-S 1.6 cooled 6 melts of about 99 atoms (starting temperature 4200 to 4500 K) at 93 to 99 K/ps, with its pressure corrected to DFT's, to 45% of their starting temperature, and then to 300 K in a few ps. VASP, in r²SCAN+rVV10 without spin, then relaxed each glass's atoms and volume at 0 K. Springs kept the hot anions from pairing. So fast a quench leaves more disorder than a real glass has, and the composition may really crystallise or unmix.", "cells": 6, "density": {"method": "The volume that VASP's r²SCAN+rVV10 gave after the learned potential's quench.", "known_error": "It was 4% from the measured density (root mean square) in 45 oxide glasses and dense films.", "g_per_cm3": 7.3}, "thermal_conductivity": {"method": "Calculated by the harmonic theory of Allen and Feldman, in r²SCAN+rVV10 without spin, by our plane-wave PAW DFT code. That relaxed each cell's atoms again at its volume, to 0.003 eV/Å, and found its force constants by perturbation theory, at 500 eV and Γ. They were interpolated to 4×4×4 wavevectors, with the long-ranged forces of the Born charges. A mode's diffusivity sums its couplings to the others by the heat flux, and we gave that sum's delta function a Gaussian's standard deviation of 1.1 to 1.2 meV, which is four spacings of the lower half of the modes. The modes have Bose–Einstein statistics, and the structure is frozen at every temperature. Anharmonicity, the long free paths of sound waves, any electrons' heat and a film's interfaces are left out.", "known_error": "It usually reads low, and it failed its check on films. For about 55 bulk oxide glasses at room temperature, it gave a median 0.8 of the measured value, and 0.65 to 1.1 for eight in ten. About a quarter of those were measured as diffusivities, which we multiplied by our own heat capacities. For 19 oxide and nitride films the median was 0.8 too, but that range was 0.5 to 1.6, and it predicted the changes between one laboratory's films no better than assuming none. In–Zn and In–Ga–Zn oxides read 0.45 to 0.75, and no oxide of Hf or Zr could be checked. Other temperatures are nearly unchecked, and the cold values can be much lower still, as Si₃N₄'s was at 100 K.", "numerical_tests": "In tests on three to fourteen oxide cells each, other k-points, a higher cutoff or HSE06 moved the value at 300 K by under 2%. Twice the atoms moved Al₂O₃'s by 2%, and SiO₂'s by −1 ± 8%. VASP's force constants, with our own sum, agreed within 3% in two cells.", "at_300_k_w_per_m_k": 0.814, "its_standard_error_over_the_cells": 0.02, "by_cell_at_300_k_w_per_m_k": {"1": 0.844, "2": 0.866, "3": 0.763, "4": 0.757, "5": 0.854, "6": 0.803}, "thermal_diffusivity_at_300_k_mm2_per_s": 0.335, "by_temperature_w_per_m_k": {"100 K": 0.403, "150 K": 0.558, "200 K": 0.673, "250 K": 0.756, "300 K": 0.814, "400 K": 0.887, "500 K": 0.927, "600 K": 0.95}}, "minimum_thermal_conductivity": {"method": "Cahill and Pohl's formula, for comparison, with the speeds of sound from Voigt's averages of VASP's r²SCAN+rVV10 elastic constants. For those a learned potential proposed how the ions follow a strain.", "known_error": "For about 75 oxides and nitrides, the value at 300 K was a median 1.0 times the measured one, and 0.7 to 1.6 for eight in ten. Such cells' Young's moduli average about a fifth under the measured ones, so the speeds are probably a tenth low.", "longitudinal_and_transverse_speeds_km_per_s": [5.03, 2.69], "at_300_k_w_per_m_k": 0.94, "at_high_temperature_w_per_m_k": 1.0}, "thermodynamics": {"method": "Our harmonic sums over the same r²SCAN+rVV10 modes of our DFT code, at constant volume.", "known_error": "They weren't checked against measurements. They leave out anharmonicity, expansion, the glass transition and the configurational entropy.", "heat_capacity_j_per_g_k": {"100 K": 0.141, "150 K": 0.21, "200 K": 0.263, "250 K": 0.303, "300 K": 0.332, "400 K": 0.37, "500 K": 0.391, "600 K": 0.403}, "vibrational_entropy_at_300_k_j_per_k_and_mole_of_atoms": 20.4, "zero_point_energy_mev_per_atom": 66.9}, "vibrations": {"method": "Our sums over the same harmonic r²SCAN+rVV10 modes and Allen–Feldman diffusivities of our DFT code, with the cells pooled. A participation ratio is 1 where all atoms share a mode's energy equally.", "known_error": "They weren't checked against measurements. In four cells of various glasses, VASP's wavenumbers agreed within about 5 cm⁻¹ (root mean square). So small a cell describes the lowest band poorly, and overstates a localised mode's participation ratio.", "columns": ["per cent of the modes", "their mean diffusivity in mm²/s", "per cent of the conductivity at 300 K", "their mean participation ratio at Γ", "per cent of the infrared intensity at Γ, by the Born charges of every cell"], "by_wavenumber_per_cm": {"0 to 50": [1.7, 0.846, 5.5, 0.17, 0.2], "50 to 100": [8.1, 0.478, 15.1, 0.23, 1.0], "100 to 150": [10.3, 0.388, 15.3, 0.26, 2.2], "150 to 200": [9.1, 0.33, 11.1, 0.32, 4.8], "200 to 250": [8.2, 0.273, 8.0, 0.37, 8.0], "250 to 300": [7.5, 0.272, 6.9, 0.39, 12.4], "300 to 350": [7.4, 0.314, 7.5, 0.36, 12.9], "350 to 400": [7.2, 0.318, 6.9, 0.34, 12.0], "400 to 450": [7.0, 0.307, 6.0, 0.33, 9.8], "450 to 500": [6.5, 0.292, 4.9, 0.32, 9.1], "500 to 550": [6.1, 0.293, 4.2, 0.3, 7.9], "550 to 600": [5.3, 0.281, 3.2, 0.29, 5.7], "600 to 650": [3.9, 0.293, 2.2, 0.26, 3.8], "650 to 700": [3.6, 0.24, 1.5, 0.23, 2.9], "700 to 750": [3.3, 0.183, 0.9, 0.19, 2.3], "750 to 800": [2.6, 0.146, 0.5, 0.11, 2.3], "800 to 850": [1.5, 0.109, 0.2, 0.08, 1.7], "850 to 900": [0.7, 0.062, 0.0, 0.06, 0.9], "900 to 950": [0.1, 0.035, 0.0, 0.02, 0.1]}}, "dielectric_response": {"method": "Perturbation theory in r²SCAN+rVV10 by our DFT code, on a shifted 2×2×2 mesh, with the ions' part from the harmonic modes at Γ. One soft mode can dominate that part in a cell, so these are medians over every cell.", "known_error": "These weren't themselves checked against measurements. In 356 oxide cells both constants were a median 2% above those of a method in VASP, whose static constant erred by about 25% against measured oxides. That one was 1.6 to 1.8 times too high for five of nine films with much La or Zr, and only 0.4 to 0.6 of the four highest measured constants, those of Nb₂O₅, SrTa₂O₆, LaLuO₃ and a bismuth borate.", "electronic_dielectric_constant": 4.05, "static_dielectric_constant": 20.5, "mean_born_charges_e": {"Al": 2.87, "Hf": 4.79, "La": 4.17, "O": -2.41, "Y": 3.86}}, "run_times": ["r²SCAN+rVV10 relaxation, perturbation theory with a field and Allen–Feldman sums in our DFT code, 6 runs (96 to 101 atoms): 568 to 805 s each on 16 vCPUs (AMD EPYC)."]}